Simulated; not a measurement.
{"material": "amorphous SiO₂/largely crystalline HfO₂ with an oxide layer of 50% Ag and 50% Lu, at 10.9×10¹⁴ cations/cm²", "family": "thinner and thicker dipole layers between amorphous silica and largely crystalline hafnia", "design": {"dopant": "Lu", "codopant": "Ag", "share": 50, "cations": 12}, "added_cations_1e14_per_cm2": {"Ag": 5.44, "Lu": 5.44}, "method": "Learned potentials made this structure. NEP89 quenched the two films, and PET-MAD relaxed them, and then, with every mass set to 25 u, melted the middle of the stack at 5000 K, held it at 3200 K for 4.5 ps, cooled it to 1400 K in 9 ps and then to 100 K, and relaxed it. r²SCAN at 500 eV (PAW, Γ point, dipole correction) then relaxed it for up to 12 steps, towards 0.12 eV/Å. Atoms tagged 0 stayed where the potentials put them, and those tagged 2 moved as one body. The undoped stacks' and crystalline oxides' values were calculated beforehand in the DFT code, with the same PAW files. A threshold shift is the vacuum step of a blank, which is the same stack with a layer of HfO₂, less this stack's. The blank's layer has as many cations as this one. What HSE06 adds to the blank is taken from a blank with eight. No cell was tested for whether bonds still join the silica to the hafnia.", "check_against_measurements": "At this dose the method failed its check. With La, Al and Y, mean shifts from the blank were 0.37 V off, where predicting no shift gives 0.29, though the three came out in the measured order. From the stack with no layer, which wasn't the check's zero, they were 0.20 V off. The measured values were interpolated or scaled from other doses, and the other elements and quantities are unchecked at this one. No measured shift was compared for Ag. No measured shift was compared for Lu.", "limits": "There is no silicon channel, gate metal or fixed charge, and the layer was put at the interface by hand. The potentials have no explicit long-range electrostatics. PET-MAD's energies favour large dipoles more than r²SCAN's do, so it probably exaggerates differences between layers. The slab's free faces can set its gap. The melt's height is fixed by an assumed volume for each oxide, which the added thickness mostly repeats.", "note": "This is one small glass. Its step scatters from glass to glass by 0.6 to 1.2 V, depending on the layer, so only the mean of many is a prediction. A state's shares are as the DFT code divides it among the atoms, and another division would give other shares.", "zero_of_the_shifts": "The blank only adds HfO₂ to HfO₂, which should shift nothing, yet its vacuum step lies 0.41 ± 0.05 V from that of the stack with no layer, for an unknown cause. So the zero of these shifts is unsure by about that much, and those from the blank were mostly more negative than the measured ones.", "threshold_shift_of_all_cells_V": {"mean": -1.001, "standard_error": 0.092, "cells": 122, "mean_from_the_stack_with_no_layer": -0.573}, "r2SCAN": {"vacuum_step_hafnia_less_silica_eV": -1.585, "slab_gap_eV": 2.547, "highest_filled_state_shares": {"O": 0.66, "Si": 0.02, "Hf": 0.01, "Lu": 0.01, "Ag": 0.3}, "lowest_empty_state_shares": {"O": 0.47, "Si": 0.01, "Hf": 0.1, "Lu": 0.04, "Ag": 0.38}, "threshold_shift_V": -0.544, "largest_force_left_eV_per_angstrom": 0.453, "dopants": {"Ag": {"effective_coordination_number": 2.99, "oxygen_bond_angstrom": 2.264, "share_of_its_oxygens_on_Si": 0.5, "share_of_its_oxygens_on_Hf": 0.56}, "Lu": {"effective_coordination_number": 4.83, "oxygen_bond_angstrom": 2.168, "share_of_its_oxygens_on_Si": 0.5, "share_of_its_oxygens_on_Hf": 0.54}}, "Si_O_Si_bridges": 40, "oxygens_on_one_Si": 16, "O_O_bonds": 0}, "structure_from_the_learned_potentials": {"cell_angstrom": [10.5, 10.5, 30.0], "elements": "O Si O O O O O O O O O O O Si Si Si O O Si Si O O O O Si Si O Si Si O Si O Si O O O O Si O Si Si O O O Si O O O O O Si O O O O O O O Si O Si O Si O O Si Si Si Si O O O O Hf O O O Hf O O O Hf O O Hf O O Hf Hf O O Hf O O O O Hf O O O O Hf Hf O Hf O Hf Hf O Hf O O O Hf O O Hf O O Hf O O O Hf Hf O Hf O O O O Hf Hf O O Hf O O O O O Hf O O Lu O O O Lu O O Ag O Lu Ag O Ag O Ag O O O O Ag Lu Ag Lu Lu", "tags": "100110001110111100110010000011100110110001111101011010011110000111001100121121222111221122211111122121222221211212221121221121112212211221112221111111111111111111111111", "positions_angstrom": [[10.069, 1.357, 13.113], [8.002, 7.991, 6.063], [7.133, 3.147, 7.434], [7.888, 6.625, 9.568], [7.807, 5.308, 16.453], [8.863, 3.274, 5.526], [6.727, 7.056, 5.676], [1.797, 2.548, 8.513], [7.055, 2.49, 15.866], [5.793, 7.041, 15.297], [0.56, 5.482, 9.965], [3.029, 1.208, 6.599], [0.588, 9.988, 11.383], [7.215, 9.873, 11.337], [3.854, 2.517, 12.526], [2.293, 9.372, 16.537], [7.755, 9.486, 5.401], [6.931, 1.698, 5.177], [2.263, 5.072, 12.369], [4.506, 10.128, 12.197], [6.109, 5.636, 7.809], [7.339, 0.576, 7.537], [10.498, 1.862, 10.487], [2.779, 5.827, 8.414], [5.842, 5.8, 6.222], [6.678, 1.872, 8.304], [9.803, 2.257, 7.982], [6.895, 0.259, 5.978], [5.016, 9.08, 9.465], [8.483, 0.392, 11.368], [7.286, 6.276, 15.257], [10.271, 7.116, 8.194], [10.006, 3.238, 6.663], [1.646, 8.008, 9.772], [2.676, 3.493, 12.045], [5.298, 10.439, 5.981], [6.148, 4.917, 10.316], [6.526, 3.46, 10.959], [10.113, 4.796, 7.109], [2.876, 5.554, 6.815], [8.895, 7.682, 8.852], [6.899, 2.32, 9.834], [7.86, 3.473, 11.906], [7.407, 8.57, 12.225], [10.083, 0.75, 11.66], [5.264, 2.968, 11.842], [8.03, 8.326, 7.647], [2.758, 6.032, 11.133], [1.516, 6.285, 6.23], [4.523, 9.02, 13.38], [0.601, 9.235, 9.93], [4.183, 9.732, 8.146], [6.505, 9.72, 9.847], [0.881, 2.665, 6.014], [4.234, 6.1, 6.091], [9.52, 8.761, 9.859], [3.135, 5.52, 13.682], [4.136, 9.421, 10.784], [1.87, 6.314, 9.759], [3.01, 3.944, 6.621], [10.464, 6.344, 6.77], [6.355, 4.455, 5.406], [4.367, 0.51, 7.184], [4.028, 2.605, 14.144], [0.78, 0.002, 8.845], [6.322, 6.187, 9.301], [2.219, 2.569, 6.933], [7.271, 3.165, 5.821], [0.5, 1.621, 8.957], [5.304, 7.468, 9.412], [9.401, 7.14, 5.764], [5.075, 1.674, 8.087], [2.471, 9.61, 20.313], [9.139, 10.129, 24.395], [7.224, 5.447, 13.849], [7.051, 9.061, 17.174], [5.639, 8.665, 23.002], [9.109, 6.53, 20.716], [2.139, 0.888, 22.815], [2.14, 3.413, 23.004], [7.39, 0.922, 24.771], [7.114, 0.606, 16.908], [2.614, 4.394, 19.781], [7.79, 0.053, 14.927], [7.388, 7.547, 23.292], [3.888, 6.173, 24.763], [3.916, 3.278, 16.988], [3.987, 3.08, 18.977], [2.14, 10.13, 24.397], [3.89, 8.981, 24.823], [9.137, 0.882, 22.812], [5.906, 0.999, 20.404], [7.79, 4.996, 20.638], [9.139, 3.517, 14.536], [2.366, 8.298, 15.378], [7.324, 7.509, 21.149], [5.829, 5.925, 20.668], [3.89, 0.923, 24.767], [2.14, 8.663, 23.004], [3.952, 1.848, 20.912], [5.64, 6.139, 22.81], [1.931, 5.946, 20.694], [3.889, 2.298, 23.296], [9.139, 3.408, 23.007], [5.639, 4.882, 24.392], [7.386, 3.732, 24.822], [3.888, 7.549, 23.294], [9.102, 3.363, 20.515], [7.388, 8.981, 24.818], [8.728, 3.447, 16.583], [2.317, 1.809, 18.776], [0.391, 3.73, 24.822], [5.387, 9.557, 20.116], [5.64, 10.131, 24.395], [9.141, 8.66, 23.004], [0.387, 6.171, 24.772], [7.109, 8.649, 19.067], [8.989, 3.313, 18.632], [9.143, 6.132, 22.811], [1.921, 1.039, 20.566], [2.134, 6.137, 22.813], [3.89, 3.732, 24.821], [5.608, 7.177, 19.074], [3.935, 1.661, 15.887], [0.389, 7.543, 23.297], [3.434, 9.115, 17.652], [3.845, 8.372, 19.45], [8.297, 7.504, 14.909], [0.39, 8.979, 24.823], [7.389, 6.174, 24.763], [9.048, 7.853, 19.168], [2.139, 4.881, 24.395], [7.388, 2.295, 23.297], [0.406, 7.483, 21.19], [3.879, 6.949, 21.097], [0.39, 2.295, 23.296], [5.639, 3.415, 23.001], [9.029, 1.295, 16.936], [5.482, 1.656, 18.591], [0.335, 2.304, 21.196], [5.642, 0.889, 22.815], [9.139, 4.88, 24.395], [0.387, 0.92, 24.767], [7.481, 0.14, 19.199], [3.864, 7.296, 14.436], [6.061, 0.23, 12.232], [2.109, 7.156, 19.125], [0.708, 5.117, 12.844], [0.557, 1.234, 17.485], [5.274, 4.283, 19.894], [7.454, 2.198, 21.149], [1.201, 4.403, 18.121], [5.313, 0.357, 15.908], [6.761, 8.907, 14.244], [9.48, 4.135, 10.136], [2.299, 0.495, 16.093], [1.364, 4.19, 14.95], [0.793, 9.392, 17.24], [9.009, 0.065, 20.812], [3.547, 0.933, 12.292], [0.292, 0.316, 19.478], [0.341, 3.246, 16.594], [10.477, 5.019, 20.483], [9.546, 8.728, 16.137], [0.608, 8.738, 19.309], [5.671, 4.064, 14.722], [9.091, 4.881, 13.022], [8.119, 1.795, 13.799]]}, "structure_after_r2SCAN": {"cell_angstrom": [10.5, 10.5, 30.0], "elements": "O Si O O O O O O O O O O O Si Si Si O O Si Si O O O O Si Si O Si Si O Si O Si O O O O Si O Si Si O O O Si O O O O O Si O O O O O O O Si O Si O Si O O Si Si Si Si O O O O Hf O O O Hf O O O Hf O O Hf O O Hf Hf O O Hf O O O O Hf O O O O Hf Hf O Hf O Hf Hf O Hf O O O Hf O O Hf O O Hf O O O Hf Hf O Hf O O O O Hf Hf O O Hf O O O O O Hf O O Lu O O O Lu O O Ag O Lu Ag O Ag O Ag O O O O Ag Lu Ag Lu Lu", "tags": "100110001110111100110010000011100110110001111101011010011110000111001100121121222111221122211111122121222221211212221121221121112212211221112221111111111111111111111111", "positions_angstrom": [[10.135, 1.505, 13.03], [8.002, 7.991, 6.063], [7.133, 3.147, 7.434], [7.873, 6.646, 9.576], [7.844, 5.724, 16.325], [8.863, 3.274, 5.526], [6.727, 7.056, 5.676], [1.797, 2.548, 8.513], [7.045, 2.866, 15.696], [5.836, 7.404, 15.209], [0.587, 5.519, 9.96], [3.029, 1.208, 6.599], [0.596, 10.015, 11.367], [7.23, 10.026, 11.287], [3.895, 2.725, 12.635], [2.396, 9.896, 16.292], [7.755, 9.486, 5.401], [6.931, 1.698, 5.177], [2.249, 5.269, 12.36], [4.532, 10.372, 12.141], [6.109, 5.636, 7.809], [7.339, 0.576, 7.537], [10.571, 1.905, 10.455], [2.779, 5.827, 8.414], [5.842, 5.8, 6.222], [6.678, 1.872, 8.304], [9.803, 2.257, 7.982], [6.895, 0.259, 5.978], [5.029, 9.154, 9.472], [8.531, 0.511, 11.27], [7.322, 6.646, 15.103], [10.271, 7.116, 8.194], [10.006, 3.238, 6.663], [1.652, 8.051, 9.727], [2.703, 3.69, 12.146], [5.298, 10.439, 5.981], [6.057, 4.999, 10.291], [6.502, 3.569, 10.922], [10.113, 4.796, 7.109], [2.876, 5.554, 6.815], [8.895, 7.682, 8.852], [6.84, 2.384, 9.831], [7.899, 3.684, 11.772], [7.383, 8.758, 12.222], [10.13, 0.81, 11.621], [5.318, 3.137, 11.926], [8.03, 8.326, 7.647], [2.805, 6.144, 11.091], [1.516, 6.285, 6.23], [4.576, 9.286, 13.336], [0.595, 9.258, 9.915], [4.183, 9.732, 8.146], [6.52, 9.809, 9.803], [0.881, 2.665, 6.014], [4.234, 6.1, 6.091], [9.522, 8.756, 9.864], [3.135, 5.801, 13.656], [4.15, 9.593, 10.764], [1.889, 6.366, 9.739], [3.01, 3.944, 6.621], [10.464, 6.344, 6.77], [6.355, 4.455, 5.406], [4.367, 0.51, 7.184], [4.108, 2.819, 14.235], [0.755, 0.002, 8.81], [6.294, 6.246, 9.286], [2.219, 2.569, 6.933], [7.271, 3.165, 5.821], [0.509, 1.617, 8.931], [5.306, 7.541, 9.415], [9.401, 7.14, 5.764], [5.075, 1.674, 8.087], [2.408, 10.301, 20.025], [9.047, 10.778, 24.102], [7.216, 5.784, 13.726], [7.163, 9.44, 16.925], [5.547, 9.314, 22.709], [9.038, 7.181, 20.428], [2.047, 1.537, 22.522], [2.048, 4.063, 22.71], [7.298, 1.572, 24.478], [7.373, 0.962, 16.526], [2.504, 5.092, 19.502], [8.011, 0.383, 14.685], [7.296, 8.196, 22.998], [3.795, 6.822, 24.47], [3.978, 4.035, 16.684], [3.85, 3.874, 18.636], [2.047, 10.78, 24.103], [3.798, 9.63, 24.53], [9.045, 1.532, 22.519], [5.74, 1.695, 20.024], [7.711, 5.65, 20.346], [9.156, 3.888, 14.293], [2.406, 8.763, 15.189], [7.239, 8.141, 20.866], [5.771, 6.545, 20.385], [3.797, 1.572, 24.473], [2.047, 9.313, 22.711], [3.861, 2.534, 20.647], [5.548, 6.789, 22.517], [1.844, 6.631, 20.423], [3.797, 2.947, 23.003], [9.047, 4.058, 22.714], [5.547, 5.531, 24.099], [7.294, 4.382, 24.528], [3.796, 8.198, 23.0], [9.004, 3.999, 20.219], [7.296, 9.63, 24.525], [8.75, 3.893, 16.311], [2.26, 2.54, 18.489], [0.298, 4.379, 24.528], [5.325, 10.241, 19.898], [5.548, 10.781, 24.102], [9.049, 9.309, 22.71], [0.294, 6.82, 24.478], [7.044, 9.284, 18.832], [8.889, 3.808, 18.376], [9.05, 6.782, 22.518], [1.853, 1.733, 20.267], [2.041, 6.786, 22.52], [3.798, 4.381, 24.528], [5.539, 7.827, 18.841], [4.287, 2.032, 16.088], [0.297, 8.192, 23.004], [3.55, 9.666, 17.402], [3.791, 9.028, 19.251], [8.345, 7.859, 14.76], [0.298, 9.629, 24.53], [7.296, 6.823, 24.47], [8.997, 8.55, 18.94], [2.047, 5.53, 24.102], [7.296, 2.945, 23.004], [0.328, 8.138, 20.908], [3.793, 7.585, 20.835], [0.298, 2.944, 23.002], [5.547, 4.064, 22.708], [9.193, 1.792, 16.604], [5.054, 2.164, 18.177], [0.25, 2.96, 20.908], [5.55, 1.538, 22.521], [9.047, 5.529, 24.102], [0.295, 1.57, 24.474], [7.334, 0.819, 18.788], [3.885, 7.601, 14.379], [6.093, 0.451, 12.121], [2.041, 7.829, 18.851], [0.704, 5.433, 12.769], [0.71, 1.819, 17.121], [5.249, 4.88, 19.617], [7.332, 2.834, 20.829], [0.97, 5.339, 17.829], [5.52, 0.625, 15.629], [6.736, 9.3, 14.234], [9.563, 4.132, 10.095], [2.538, 1.022, 15.933], [1.812, 4.74, 15.15], [0.875, 9.945, 16.947], [8.925, 0.844, 20.417], [3.574, 1.165, 12.278], [0.261, 0.99, 19.135], [0.352, 3.846, 16.418], [10.388, 5.682, 20.132], [9.853, 8.903, 15.788], [0.534, 9.41, 19.021], [5.527, 4.603, 14.737], [9.081, 5.292, 12.802], [8.216, 2.155, 13.557]]}, "run_times": ["melt and quench of 2 cells with the learned potential PET-MAD, 64 runs (168 atoms): 2,308 to 5,326 s each on 4 vCPUs (AMD EPYC, Intel Xeon).", "r²SCAN relaxation, 125 runs (168 atoms): 147 to 1,434 s each on 16 vCPUs (AMD EPYC, Intel Xeon).", "HSE06 single point, 4 runs (168 atoms): 546 to 1,213 s each on 16 vCPUs (AMD EPYC, Intel Xeon)."]}